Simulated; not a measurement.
{"formula": "YAl2", "space_group": "Fd-3m", "property": "the elastic constants, and the bulk, shear and Young's moduli, in a hybrid", "method": {"name": "small strains in a hybrid, starting from the crystal as relaxed in HSEsol", "program": "dft", "run_in": "HSEsol", "as_run": ["The DFT code strained the relaxed crystal in HSEsol. Its stresses are corrected for a coarse k-mesh by runs of r²SCAN. r²SCAN has next to no gap there, so that correction is rough."], "in_general": "The crystal is strained slightly along each independent direction, in the hybrid that relaxed it and its own magnetic order. Each cell's atoms are relaxed on a coarse k-mesh, and r²SCAN's change of stress on a fine one corrects for that, except in a magnetic or correlated insulator, or where a strain nearly closes r²SCAN's gap. The moduli are Hill's means at 0 K. The DFT code relaxes the crystal and each strained cell's atoms, and gives the stresses. Our own scripts combine them and fit the constants.", "caveats": ["Those differ slightly, which adds to the error of any difference between the runs, and can by itself fail a check."]}, "caution": "Some of these results are doubtful; see the notes after them.", "values": {"bulk_modulus_in_GPa": 88, "shear_modulus_in_GPa": 70, "Young's_modulus_in_GPa": 166}, "structure": {"origin_choice": 2, "cell": {"a": 7.811}, "sites": [["Y", "8a", 0.125, 0.125, 0.125], ["Al", "16d", 0.5, 0.5, 0.5]], "relaxed_in": "HSEsol", "starting_structure": "a calculated one from the Materials Project"}, "notes_on_the_results": {"notes": ["The DFT code strained the relaxed crystal in HSEsol. Its stresses are corrected for a coarse k-mesh by runs of r²SCAN. r²SCAN has next to no gap there, so that correction is rough.", "Elastic constants in GPa (atoms relaxed under strains of about 2%): C₁₁ = 194, C₁₂ = 34.4, C₄₄ = 64.2.", "A polycrystal, by Hill's mean: bulk modulus 87.7 GPa, shear modulus 70.1 GPa, Young's modulus 166 GPa, Poisson's ratio 0.18.", "With 216 k-points on the coarse mesh in place of 125, the bulk and shear moduli are 87.7 and 69.4 GPa, and single strains' stiffnesses move by up to 3%.", "Held at the hybrid's lattice and not its own, and with its atoms relaxed, r²SCAN gives a bulk modulus of 91.3 GPa and a shear modulus of 71.6 GPa."], "on_the_method": {"caveats": ["With 216 k-points on the coarse mesh in place of 125, the bulk and shear moduli are 87.7 and 69.4 GPa, and single strains' stiffnesses move by up to 3%."]}}, "run_times": {"this_calculation": ["r²SCAN relaxation in a fixed cell for the elastic constants, 3 runs (6 atoms, 12×12×12 k-mesh): from 7 s (1 step) to 42 s (3 steps) on 16 vCPUs (Intel Xeon), summing to 78 s.", "HSEsol relaxation in a fixed cell for the elastic constants, 2 runs (6 atoms, 5×5×5 k-mesh, 3 steps): 90 s to 2.0 min each on 16 vCPUs (Intel Xeon).", "r²SCAN single point for the elastic constants, 4 runs (6 atoms): from 6 s (5×5×5 k-mesh) to 7 s (6×6×6 k-mesh) on 4 vCPUs (Intel Xeon), summing to 26 s.", "r²SCAN single point for the elastic constants, 2 runs (6 atoms, 12×12×12 k-mesh): 11 to 13 s each on 16 vCPUs (Intel Xeon).", "HSEsol single point for the elastic constants, 2 runs (6 atoms, 6×6×6 k-mesh): 40 to 48 s each on 16 vCPUs.", "Together these used 1.8 vCPU-hours."]}}